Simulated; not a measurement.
{"formula": "La6SbO12", "space_group": "R-3", "property": "magnetic ground state among collinear orders", "method": {"name": "r²SCAN", "program": "dft", "known_error": "On oxides and halides that come out as metals without a U in our tests, it told rightly whether a magnet has a net moment or is an antiferromagnet in 25 of 44, and gave moments to 32 of 38 that have no magnetic order. Its competing phases and elements may have used one too. Put on one zero, their energies agreed within 0.13 meV per atom in nine of ten, but about one magnetic run in fifty ended in another state."}, "notes": ["The moments are spins alone, and a site's is that within a sphere whose radius is about 0.4 of its atom's shortest bond.", "A label such as O1 counts that element's sites, in the structure's order.", "The values with spin–orbit coupling rest on a further run, with no atom moved and the spins started along c. All the others leave it out.", "Without a U, r²SCAN can turn an insulating oxide or halide with moments into a metal.", "r²SCAN can give a metal moments that are too large, or that the real one lacks, and can choose the wrong order."], "caution": "Some of these results are doubtful; see the notes after them.", "structure": {"cell": {"a": 10.362, "c": 9.907}, "sites": [["La", "18f", 0.051, 0.2581, 0.6534], ["Sb", "3a", 0, 0, 0], ["O", "18f", 0.0383, 0.2275, 0.4043], ["O", "18f", 0.0419, 0.1835, 0.8929]], "relaxed_in": "r²SCAN", "starting_structure": "a calculated one from the Alexandria database"}, "values": {"magnetic_order": "ferromagnetic", "kind_of_order_is_decided_in_this_method": false, "net_moment_μB_per_formula_unit": 1.0, "magnetisation_T": 0.038, "site_moments_μB": {"O1": 0.14}, "spin_polarisation_at_fermi_level_percent": -95, "whole_band_gap_of_the_insulating_spin_eV": 4.33, "with_spin_orbit": {"net_spin_moment_μB_per_formula_unit": 0.98}, "without_it_on_the_same_k_points": {"net_spin_moment_μB_per_formula_unit": 1.0}, "list_of_orders": [{"order": "parallel spins", "energy_meV_per_magnetic_atom": 0}, {"order": "no moments", "energy_meV_per_magnetic_atom": 9.0}]}, "ground_state": {"method": "r²SCAN", "program": "dft", "energy_above_hull_meV_per_atom": 49}, "notes_on_the_results": {"notes": ["By their coarse meshes of k-points, the list's energies can be several meV off.", "The polarisation is averaged over about 0.1 eV, and is negative since it favours the minority spin.", "The magnetic order is undecided, since no order with opposed spins was tried. The values are for parallel spins.", "This is the lowest state found from two collinear starts. The list's distances and energies, per magnetic atom, are from rougher runs with fewer k-points, on the structure relaxed from parallel spins. With the two compared states relaxed and with the full k-points, the best other state lies 8.2 meV per magnetic atom higher. The atoms that count as magnetic here are half of the O.", "The ground state's Fermi level lies less than 0.1 eV below a gap of about 4.1 eV, with 1 hole between them for every 19 atoms. It is a half-metal, with its gap in the majority spin."]}}